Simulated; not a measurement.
{"formula": "Sc2S3", "space_group": "P-1", "property": "point defect", "of": {"defect": "P on S's site", "site": ["S", "2i", 0.0086, 0.7069, 0.8806]}, "method": {"name": "DD-RSH-CAM supercell at one k-point, with the atoms held where r²SCAN left them after a search in PBEsol, and corrected for its size", "program": "VASP 6.6.1, with our DFT code for the band gap and the permittivities, and pydefect 0.10.1 for the correction", "known_error": "Four deep acceptors' levels were 0.4 to 1.2 eV deeper than measured."}, "notes": ["VASP then ran DD-RSH-CAM on four of the defect's structures and on the perfect cell, with the atoms held. Those are the states that were stable in r²SCAN or might become so, and the hybrid hasn't tested any other charge. The valence-band top is the perfect cell's highest level, moved by r²SCAN's step from its k-point to the true top, and the gap of 2.6 eV is DD-RSH-CAM's by our DFT code. DD-RSH-CAM's share of exact exchange falls from 100% at short range to 14% at long range, which is the inverse of the crystal's electronic permittivity, and is half way between at 0.4 Å.", "Only the nearest neighbours are listed, so longer bonds may be left out.", "The remaining notes are on the crystal's structure and ground state.", "The gap in r²SCAN is typically 20 to 30% too narrow, by our tests."], "caution": "Some of these results are doubtful; see the notes after them.", "values": {"host_band_gap_eV": 2.64, "stable_charges": [1, 0, -1], "transition_levels": [{"charges": "+1/0", "above_valence_band_eV": 0.88, "below_conduction_band_eV": 1.76}, {"charges": "0/-1", "above_valence_band_eV": 0.98, "below_conduction_band_eV": 1.66}]}, "structure": {"cell": {"a": 6.41, "b": 6.409, "c": 12.266, "alpha": 79.98, "beta": 85.02, "gamma": 60.04}, "sites": [["Sc", "1a", 0, 0, 0], ["Sc", "1g", 0, 0.5, 0.5], ["Sc", "2i", 0.3324, 0.3327, 0], ["Sc", "2i", 0.3329, 0.8409, 0.4778], ["Sc", "2i", 0.3349, 0.7474, 0.7531], ["S", "2i", 0.0086, 0.7069, 0.8806], ["S", "2i", 0.0258, 0.1134, 0.6186], ["S", "2i", 0.3214, 0.4858, 0.6185], ["S", "2i", 0.3335, 0.0309, 0.8806], ["S", "2i", 0.343, 0.6171, 0.1213], ["S", "2i", 0.3467, 0.218, 0.3815]], "relaxed_in": "r²SCAN", "starting_structure": "a guess, made by putting other elements into another crystal's structure, and relaxing or resizing it with learned potentials"}, "ground_state": {"method": "r²SCAN", "program": "our DFT code", "energy_above_hull_meV_per_atom": 12, "magnetic_order": "none"}, "notes_on_the_results": {"notes": ["Charges from +1 to −1 were calculated, in a supercell of 60 atoms whose images lie 11.1 Å apart. There, at one mean-value k-point, away from Γ, VASP relaxed eleven defect structures with PBEsol, and then, with r²SCAN, the best at each charge that the defect held. A relaxation stops, often at its first step in the second functional, once it is predicted to gain under 4 meV more in the first or 8 meV in the second, and that gain is counted. One that runs out of steps may have up to 50 meV left. The size correction (after Kumagai and Oba) uses a static permittivity of 19 to 20 by axis. Of three sites it is on the one that is lowest at a charge of −1, by 0.07 and 0.24 eV in PBEsol. Its other charges were started only there, and on another site its levels may differ. Of the six sites that S has, only three were calculated.", "As the Fermi level rises through the gap, the defect's charge goes from +1 to 0, then −1. (+1/0) lies 0.88 eV above the valence-band top and 1.76 eV below the conduction-band bottom. (0/−1) lies 0.98 eV above the valence-band top and 1.66 eV below the conduction-band bottom.", "Counting from the valence-band top, the study from r²SCAN's energies, in HSE06's gap of 2.2 eV, has (+1/0) at 0.47 eV; (0/−1) at 0.66 eV. That puts (+1/0) 1.76 eV and (0/−1) 1.57 eV below HSE06's conduction-band bottom.", "At a charge of −1, it has 4 Sc at 2.54 to 2.57 Å, where S had 4 Sc at 2.55 to 2.62 Å. At a charge of 0, with one unpaired electron and 59% of the atoms' spin on one P, it has 4 Sc at 2.63 to 2.67 Å, where S had 4 Sc at 2.55 to 2.62 Å. At a charge of +1, it has 1 S at 2.25 Å and 4 Sc at 2.49 to 2.73 Å, where S had 4 Sc at 2.55 to 2.62 Å, and lies 0.6 Å off the site, and one S atom has moved 0.8 Å towards the defect's site.", "The charge 0 is stable by only 0.05 eV, which is within this method's error, so it may not be stable at all.", "The remaining notes are on the crystal's structure and ground state.", "The crystal lies 12 meV per atom above another structure of this formula, one from the Materials Project in space group Fddd."]}, "run_times": {"this_property": ["Our DFT code, r²SCAN DFPT permittivity and Born charges with their ground state (20 atoms, 40 k-points, further k-points of its own for the field's response): 47 s on 16 vCPUs (AMD EPYC).", "Our DFT code, RPA@r²SCAN dielectric matrix at one q-point with its ground state (20 atoms, 4 k-points, 1,793 empty bands, 150 eV screening cutoff): 1.9 min on 16 vCPUs (AMD EPYC).", "Our DFT code, DD-RSH-CAM single point (20 atoms, 30 k-points): 3.0 min on 32 vCPUs (AMD EPYC).", "Our DFT code, DD-RSH-CAM's screened stand-in single point with band energies (20 atoms, 30 k-points, bands at 5 k-points): 4.1 min on 32 vCPUs (AMD EPYC).", "Our DFT code, r²SCAN single point (20 atoms, 24 k-points): 12 s on 4 vCPUs (AMD EPYC).", "Our DFT code, HSE06 single point with band energies (20 atoms, 30 k-points, bands at 5 k-points): 3.9 min on 32 vCPUs (AMD EPYC).", "Our DFT code, r²SCAN single point with band energies (20 atoms, 60 k-points, bands at 4 k-points): 14 s on 16 vCPUs (AMD EPYC).", "Our DFT code, r²SCAN DFPT Γ-point phonons, permittivity and Born charges with their ground state (20 atoms, 40 k-points, further k-points of its own for the field's response): 1.8 min on 16 vCPUs (AMD EPYC).", "pydefect, finite-size charge corrections, 17 runs: 2 to 4 s each on 4 vCPUs, summing to 48 s.", "Its runs, timed or not, include those on the perfect crystal, and the semilocal search for the defect's structures."]}}